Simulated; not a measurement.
{"formula": "Y4GeSbSe2", "space_group": "P2/m", "property": "Mössbauer parameters", "of": {"nucleus": "121Sb"}, "method": {"name": "r²SCAN+rVV10", "program": "dft", "known_error": "In our tests its isomer shifts missed 16 measured ones by 0.5 mm/s on average, and its quadrupole couplings missed 83 measured ones of various elements, three of them Sb's, by 10% in the median."}, "notes": ["The parameters are for atoms at rest. Velocities are for the γ ray of 37.13 keV. The coupling is eQVzz, for the ground level's tabulated quadrupole moment Q of −543 mb (Stone, IAEA, INDC(NDS)-0833, 2021).", "The isomer shift is against InSb, from the density at the nucleus by a straight line that is fitted to the measured shifts of 16 sites. In our tests that line put InSb itself at +0.47 mm/s, and not at zero. How well it ranks similar crystals hasn't been tested.", "Spin–orbit coupling is left out, which can move the gradients at and beside Sb. In our tests it moved some heavy elements' by next to nothing, and Bi's in Bi₂Se₃ by over half."], "values": {"sites": {"Sb": {"isomer_shift_mm_per_s": 1.62, "quadrupole_coupling_mm_per_s": -1.0, "Vzz_1e21_V_per_m2": 2.27, "asymmetry": 0.59, "Vzz_axis": "at 49° to its shortest bond (to Y)"}}}, "structure": {"cell": {"a": 7.208, "b": 4.172, "c": 7.263, "beta": 109.41}, "sites": [["Y", "2m", 0.2485, 0, 0.7622], ["Y", "2n", 0.2412, 0.5, 0.2361], ["Ge", "1a", 0, 0, 0], ["Sb", "1f", 0, 0.5, 0.5], ["Se", "1e", 0.5, 0.5, 0], ["Se", "1g", 0.5, 0, 0.5]], "relaxed_in": "r²SCAN+rVV10", "starting_structure": "a calculated one from the Alexandria database"}, "ground_state": {"method": "r²SCAN+rVV10", "program": "dft", "energy_above_hull_meV_per_atom": 35, "magnetic_order": "none"}, "notes_on_the_results": {"notes": ["By Löwdin's projections, Sb's valence shell holds 1.47 s and 3.98 p electrons, of which the p orbital along the axis of Vzz holds 1.34 electrons, and the two across it 1.32 each on average. These counts move charge from anions to cations, so they compare only between sites with like neighbours, and to about 0.03 electron. In our tests an imbalance of under 0.2 electron followed the gradient poorly. In a few test crystals an s electron was worth about −19 mm/s of shift, and a p electron +1."]}, "run_times": {"this_property": ["r²SCAN+rVV10 single point with electric field gradients, 2 runs (8 atoms): 22 s (972 k-points) and 34 s (1,920 k-points) on 16 vCPUs (AMD EPYC).", "r²SCAN+rVV10 single point (8 atoms, 420 k-points): 14 s on 16 vCPUs (AMD EPYC).", "Together these used 19 vCPU-minutes."]}}